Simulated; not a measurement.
{"title": "On ScF₃(100) at its fivefold site, one Sc atom takes 3 NH₂ in exchange for the surface's halide", "sort": "ligand exchange", "process": "A model of a step in thermal atomic layer etching. Materials and reagents are varied systematically, so this pair needn't be a known or workable etch.", "surface": "ScF₃(100) at its fivefold site. The reacting atom is one of the top Sc atoms, chosen for its low coordination. It starts with 5 F as neighbours, of which no F is terminal.", "notation": "Each energy is that of its equation's right side less the left, so it's negative where energy is released. What isn't in square brackets is a gas.", "series": [{"series": "On fluorides and fluorinated surfaces, a metal atom takes 3 NH₂ in exchange for the surface's halide", "what_changes": "the surface", "here": "ScF₃(100) at its fivefold site"}, {"series": "On ScF₃(100) at its fivefold site, one Sc atom takes 3 of an anionic ligand in exchange for the surface's halide", "what_changes": "the ligand", "here": "NH₂"}, {"series": "On ScF₃(100) at its fivefold site, one Sc atom takes one NH₂ after another", "what_changes": "their number", "here": 3}, {"series": "On fluorides and fluorinated surfaces, a metal atom takes as many NH₂ as its valence", "what_changes": "the surface", "here": "ScF₃(100) at its fivefold site"}], "method": {"slab": "The slab was cut from the crystal, at r²SCAN+rVV10's lattice, as a stoichiometric and nonpolar one whose ending the learned potential PET-MAD chose. Both its sides were relaxed in r²SCAN+rVV10 before its lowest atoms were held. For this record DFT relaxed all but the 35 held atoms of the slab's 120 (Sc₃₀F₉₀), in a periodic cell of 12.72 by 12.72 Å at 90° (1.62 nm²) that is 32.5 Å high.", "dft": "Plane-wave PAW DFT in our DFT code, with a cutoff of 570 eV (around which the plane waves fade out), the Γ point alone, Gaussian smearing of 0.02 eV and a dipole correction. Each gas is one molecule in a box, at the same cutoff. Structures were converged on r²SCAN+rVV10's own forces, to 0.03 eV/Å unless a doubt says otherwise, by our optimiser, in which a learned potential only chooses the next point. Each energy is then a single point with a search for lower electronic states, magnetic ones included. The values in HSE06-D3(BJ), rev-vdW-DF2, RPBE and ωB97M-V are such single points on r²SCAN+rVV10's structures, and not those methods' own minima or saddles. RPBE has no dispersion term, so can put a state that dispersion binds, as it does a large adsorbed molecule, far too high.", "search": "Each changed surface was searched with the potential PET-MAD-S 1.6, learned from r²SCAN without spin, with D3(BJ) added, in 432 to 528 relaxations from random starts, short hot dynamics, ligands placed anew and hops of anions. Only forms in which every ligand is whole and bonded to the reacting atom, and no other metal atom has moved by over 1.6 Å, were counted. Those counts include a deeper search, from new starts and with more moves of anions, for the surface with 2 NH₂ on its Sc atom and 2 F fewer, the surface with 3 NH₂ on its Sc atom and 3 F fewer and the surface without its Sc atom and 3 F. The vacancy was also searched without the limit on moves. More starts were then made from these states' forms and their relatives' (with other ligands, or more or fewer, on this slab or a like one), and most were first relaxed and ranked with a second learned potential. Such a start led DFT to the given form of [the surface without its Sc atom and 3 F] and [the surface without its Sc atom and 3 F, with its other metal atoms free to change sites]. This record's counts and times leave out that ranking, and the starts that weren't kept. Molecules' shapes and spins were searched with the learned potential OrbMol-v2. DFT relaxed the lowest one or few of each, and its own lowest is given. A lower form may exist.", "crystal": "The bulk crystal is ScF₃ in the space group Pm-3m, relaxed in r²SCAN+rVV10, with a 5×5×5 mesh of k-points."}, "known_errors": ["This sort missed our check against the temperatures at which chlorosilanes and TiCl₄ begin to etch fluoride powders, which tests only an order. Over 17 cases, the energy of an atom's whole removal from one flat face in r²SCAN+rVV10 put 28 of 38 like pairs (74%) in the measured order, where the mark was 75% and chance gives 50%. Those cases rest on seven slabs, and no other ligand or sort of surface was tested.", "A search with twice the effort and another seed led DFT to a form of one of the changed surfaces over 0.1 eV lower in 11 of 46 repeated cases (by up to 1.33 eV). Those repeats were made without any deeper search. On halides, slabs with 1.5 to 2.1 times the atoms changed 12 cases' energies by 0.076 eV on average (2.1% of their mean size), and by at most 0.22. VASP, on the same structures and where it found the same total moments, changed 26 cases' energies by 0.035 eV on average (1.3% of their mean size), and by at most 0.18. A finer k-mesh changed 24 cases' energies by 0.007 eV on average (0.2% of their mean size), and by at most 0.08.", "With two or more ligands on the atom, one search alone can miss a far lower form. ", "Molecules and crystals passed our check of the changes between like cases, against measured or tabulated enthalpies, which include the vibrations that these energies lack. r²SCAN+rVV10's mean errors, with their shares of the enthalpies' mean size, were 0.17 eV (5%) for 19 sublimations of halides, 0.10 eV (9%) for 13 gaseous dimers and adducts, 0.31 eV (33%) for 9 gas reactions that each exchange two to four F for Cl (half of it from InF₃ alone) and 0.33 eV (35%) for 4 reactions that form gaseous acetylacetonates. In the first two groups its values mostly lie above the enthalpies. On r²SCAN+rVV10's structures the four shares were 4, 8, 50 and 52% in HSE06-D3(BJ); 11, 10, 39 and 46% in rev-vdW-DF2; 43, 42, 41 and 53% in RPBE; 4, 5, 35 and 24% in ωB97M-V.", "Energies are electronic ones, extrapolated to no smearing, with no zero-point, thermal or entropy terms and no spin–orbit coupling. They hold for this slab and coverage, and the slab's size wasn't varied for this case.", "These are differences between minima. No barrier was calculated, nor any decomposition of the ligands, and each gas is the one written molecule, though some would condense or form larger ones."], "doubts": ["Some of these results are doubtful; see the notes after them."], "values": [{"quantity": "energy to take up the last ligand from its acid", "definition": "[the surface with 2 NH₂ on its Sc atom and 2 F fewer] + NH₃ → [the surface with 3 NH₂ on its Sc atom and 3 F fewer] + HF", "eV": {"r²SCAN+rVV10": 1.49, "HSE06-D3(BJ)": 1.43, "rev-vdW-DF2": 1.45, "RPBE": 1.72, "ωB97M-V": 1.5}, "agreement": "The 4 methods with dispersion agree on the sign, and span 0.07 eV, or 5% of r²SCAN+rVV10's value. RPBE, without dispersion, has the same sign as r²SCAN+rVV10."}, {"quantity": "energy for the atom to leave with its ligands", "definition": "[the surface with 3 NH₂ on its Sc atom and 3 F fewer] → [the surface without its Sc atom and 3 F] + Sc(NH₂)₃", "eV": {"r²SCAN+rVV10": 5.45, "HSE06-D3(BJ)": 5.88, "rev-vdW-DF2": 5.14, "RPBE": 4.39, "ωB97M-V": 5.49}, "agreement": "The 4 methods with dispersion agree on the sign, and span 0.74 eV, or 14% of r²SCAN+rVV10's value. RPBE, without dispersion, has the same sign as r²SCAN+rVV10."}, {"quantity": "energy for the atom to leave as its plain halide", "definition": "[the starting surface] → [the surface without its Sc atom and 3 F] + ScF₃", "eV": {"r²SCAN+rVV10": 5.04, "HSE06-D3(BJ)": 5.53, "rev-vdW-DF2": 4.78, "RPBE": 4.57, "ωB97M-V": 5.09}, "agreement": "The 4 methods with dispersion agree on the sign, and span 0.75 eV, or 15% of r²SCAN+rVV10's value. RPBE, without dispersion, has the same sign as r²SCAN+rVV10."}, {"quantity": "energy of the whole removal from this site", "definition": "[the starting surface] + 3 NH₃ → [the surface without its Sc atom and 3 F] + Sc(NH₂)₃ + 3 HF", "eV": {"r²SCAN+rVV10": 9.22, "HSE06-D3(BJ)": 9.49, "rev-vdW-DF2": 8.83, "RPBE": 8.67, "ωB97M-V": 9.13}, "agreement": "The 4 methods with dispersion agree on the sign, and span 0.66 eV, or 7% of r²SCAN+rVV10's value. RPBE, without dispersion, has the same sign as r²SCAN+rVV10."}, {"quantity": "energy of the vacancy's healing", "definition": "[the surface without its Sc atom and 3 F] → [the surface without its Sc atom and 3 F, with its other metal atoms free to change sites]", "eV": {"r²SCAN+rVV10": -0.47, "HSE06-D3(BJ)": -0.46, "rev-vdW-DF2": -0.44, "ωB97M-V": -0.5}}, {"quantity": "energy of the whole removal from the bulk crystal", "definition": "[one Sc atom's share of the bulk crystal] + 3 NH₃ → Sc(NH₂)₃ + 3 HF", "eV": {"r²SCAN+rVV10": 7.94, "HSE06-D3(BJ)": 7.66, "rev-vdW-DF2": 7.32, "RPBE": 6.58, "ωB97M-V": 7.83}, "agreement": "The 4 methods with dispersion agree on the sign, and span 0.62 eV, or 8% of r²SCAN+rVV10's value. RPBE, without dispersion, has the same sign as r²SCAN+rVV10."}], "notes": ["In the search for the surface with 3 NH₂ on its Sc atom and 3 F fewer, the learned potential met a form 0.31 eV below its own lowest, in which a ligand was no longer bonded to the reacting atom, and which DFT didn't calculate. That form was passed over, so the state may be metastable.", "With 3 NH₂, 1 NH₂ lies under the surface, and no way there was calculated. So that state's energy isn't that of binding on top.", "The energies of leaving and removal are to the vacancy at the atom's own site. Adding the energy of healing gives them once its neighbours have moved. The healed form includes a wider rearrangement of the slab."], "states": {"about": "All of these are r²SCAN+rVV10's, unless a key names another method. An atom's number is its place in the cell, and a bonded neighbour is any atom within about 1.3 times the sum of the covalent radii. A slab's gap and edges are those of the whole thin slab at its k-points, surface states and underside included, so they aren't the material's own. Where a molecule has no bound empty level, its LUMO is a state of its box. The dipole is the whole cell's, and is positive where its positive end is on top. Numbers differ from state to state. Positions are those of the reacting atom, its ligands and their bonded neighbours, or of the atoms around a vacancy, with the vacuum along +z.", "each": [{"state": "the starting surface", "formula": "Sc₃₀F₉₀", "bonded_neighbours_Å": {"Sc23": "F70 1.92, F97 1.98, F98 1.99, F99 1.99, F92 1.99"}, "bonds_that_tie_it_to_the_surface_Å": {"Sc23": [1.92, 1.98, 1.99, 1.99, 1.99]}, "bader_charges_e": {"Sc23": 2.27}, "gap_eV": {"r²SCAN+rVV10": 5.96, "HSE06-D3(BJ)": 7.66}, "band_edges_from_the_vacuum_eV": {"r²SCAN+rVV10": {"highest_filled": -10.08, "lowest_empty": -4.12}, "HSE06-D3(BJ)": {"highest_filled": -11.18, "lowest_empty": -3.52}}, "dipole_e_Å": 0.01, "positions_Å": "Sc23 8.91 1.27 15.91; F70 8.82 1.41 13.99; F92 10.78 0.63 16.08; F97 9.55 3.12 16.28; F98 7.06 1.87 16.30; F99 8.31 -0.61 16.11"}, {"state": "the surface with 2 NH₂ on its Sc atom and 2 F fewer", "formula": "Sc₃₀N₂H₄F₈₈", "other_starts_relaxed_by_dft_lie_higher_by_eV": [0.06, 0.17, 0.22], "bonded_neighbours_Å": {"Sc23": "F70 2.02, F97 2.02, F98 2.02, F92 2.14, N122 2.22, N119 2.28"}, "bonds_that_tie_it_to_the_surface_Å": {"Sc23": [2.02, 2.02, 2.02, 2.14]}, "ligands'_bonds_to_metal_atoms_Å": ["NH₂: N119–Sc23 2.28, N119–Sc30 2.20", "NH₂: N122–Sc23 2.22, N122–Sc26 2.26"], "rise_from_its_starting_place_Å": -0.02, "bader_charges_e": {"Sc23": 2.21, "N119": -1.36, "N122": -1.34, "sum over the ligands": -1.26}, "gap_eV": {"r²SCAN+rVV10": 4.5, "HSE06-D3(BJ)": 5.92}, "dipole_e_Å": 0.66}, {"state": "the surface with 3 NH₂ on its Sc atom and 3 F fewer", "formula": "Sc₃₀N₃H₆F₈₇", "other_starts_relaxed_by_dft_lie_higher_by_eV": [0.05, 0.11, 0.13], "bonded_neighbours_Å": {"Sc23": "F70 2.04, F97 2.05, F96 2.07, N124 2.23, N118 2.26, N121 2.28"}, "bonds_that_tie_it_to_the_surface_Å": {"Sc23": [2.04, 2.05, 2.07]}, "ligands'_bonds_to_metal_atoms_Å": ["NH₂: N118–Sc23 2.26, N118–Sc30 2.19", "NH₂: N121–Sc23 2.28, N121–Sc30 2.13", "NH₂: N124–Sc23 2.23, N124–Sc26 2.23"], "rise_from_its_starting_place_Å": -0.01, "bader_charges_e": {"Sc23": 2.17, "N118": -1.35, "N121": -1.33, "N124": -1.34, "sum over the ligands": -1.84}, "gap_eV": {"r²SCAN+rVV10": 3.89, "HSE06-D3(BJ)": 5.28}, "band_edges_from_the_vacuum_eV": {"r²SCAN+rVV10": {"highest_filled": -7.42, "lowest_empty": -3.54}, "HSE06-D3(BJ)": {"highest_filled": -8.19, "lowest_empty": -2.91}}, "dipole_e_Å": 0.53, "positions_Å": "Sc23 9.28 1.33 15.90; Sc26 5.28 2.63 16.36; Sc30 12.56 0.30 16.03; F70 8.66 1.46 13.96; F96 9.59 3.32 16.36; F97 8.62 -0.61 15.79; N118 10.85 0.63 17.36; H119 11.01 1.38 18.02; H120 10.56 -0.17 17.92; N121 11.31 1.62 14.91; H122 11.31 1.68 13.90; H123 11.48 2.57 15.24; N124 7.30 1.80 16.82; H125 7.54 2.44 17.58; H126 7.03 0.94 17.30"}, {"state": "NH₃", "formula": "NH₃", "bonded_neighbours_Å": {"H1": "N2 1.01"}, "bader_charges_e": {"H1": 0.35, "N2": -1.05}}, {"state": "HF", "formula": "HF", "bonded_neighbours_Å": {"H1": "F2 0.92"}, "bader_charges_e": {"H1": 0.72, "F2": -0.72}}, {"state": "the surface without its Sc atom and 3 F", "formula": "Sc₂₉F₈₇", "other_starts_relaxed_by_dft_lie_higher_by_eV": [0.4, 0.5, 0.62, 0.79], "bonded_neighbours_Å": {"Sc13": "F39 1.91, F69 2.00, F68 2.00, F70 2.00, F61 2.01", "Sc25": "F100 1.99, F109 2.03, F77 2.04, F90 2.04, F99 2.08, F101 2.21", "Sc23": "F97 2.00, F108 2.01, F95 2.02, F71 2.03, F92 2.11, F96 2.16", "Sc24": "F74 1.98, F98 2.00, F94 2.00, F108 2.13, F97 2.13, F99 2.14", "Sc28": "F86 2.00, F105 2.01, F106 2.03, F89 2.04, F109 2.11, F100 2.14", "F95": "Sc23 2.02, Sc22 2.11", "F90": "Sc25 2.04, Sc29 2.09"}, "gap_eV": {"r²SCAN+rVV10": 5.6, "HSE06-D3(BJ)": 7.32}, "dipole_e_Å": 0.18, "positions_Å": "Sc13 8.92 1.25 11.89; Sc23 7.74 -3.77 15.88; Sc24 6.18 -6.68 15.83; Sc25 3.96 2.60 15.89; Sc28 1.01 4.07 15.81; F90 2.55 1.25 15.30; F95 9.05 -5.18 15.27"}, {"state": "Sc(NH₂)₃", "formula": "ScN₃H₆", "bonded_neighbours_Å": {"Sc1": "N2 2.00, N8 2.00, N5 2.00"}, "bader_charges_e": {"Sc1": 1.99, "N2": -1.36, "N5": -1.36, "N8": -1.36}, "homo_lumo_gap_eV": {"r²SCAN+rVV10": 4.0, "HSE06-D3(BJ)": 4.82}, "positions_Å": "Sc1 8.76 9.00 8.04; N2 9.84 7.33 8.21; H3 10.81 7.20 7.95; H4 9.52 6.43 8.57; N5 6.84 9.02 8.62; H6 6.20 9.80 8.58; H7 6.32 8.24 9.00; N8 9.60 10.66 7.30; H9 9.16 11.56 7.17; H10 10.56 10.76 6.98"}, {"state": "ScF₃", "formula": "ScF₃", "bonded_neighbours_Å": {"Sc1": "F3 1.84, F4 1.84, F2 1.84"}, "bader_charges_e": {"Sc1": 2.16, "F4": -0.72}}, {"state": "the surface without its Sc atom and 3 F, with its other metal atoms free to change sites", "formula": "Sc₂₉F₈₇", "other_starts_relaxed_by_dft_lie_higher_by_eV": [0.77, 0.79, 0.99, 1.0, 1.0, 1.1, 1.26], "bonded_neighbours_Å": {"Sc29": "F69 1.92, F96 1.96, F97 2.02, F91 2.02, F95 2.12", "F95": "Sc22 2.11, Sc29 2.12", "F69": "Sc29 1.92, Sc13 2.10", "F97": "Sc29 2.02, Sc23 2.17", "F96": "Sc29 1.96, Sc25 2.12", "F91": "Sc29 2.02, Sc26 2.12", "Sc26": "F81 1.95, F103 2.03, F104 2.04, F98 2.08, F109 2.09, F91 2.12", "Sc21": "F63 1.96, F105 2.04, F93 2.07, F107 2.10, F108 2.10, F92 2.10"}, "gap_eV": {"r²SCAN+rVV10": 5.53, "HSE06-D3(BJ)": 7.13}, "dipole_e_Å": 1.14}]}, "notes_on_the_results": {"doubts": ["In the surface without its Sc atom and 3 F, 3 atoms that lay over 6 Å from the site have moved by over 0.9 Å, so its energy includes a wider rearrangement, and may depend on the cell.", "Against the bulk crystal the vacancy costs 1.28 eV in r²SCAN+rVV10 but 1.83 in HSE06-D3(BJ), so its form may be peculiar to the former."]}, "run_times": ["r²SCAN+rVV10 relaxation in our DFT code, with the learned potential PET-MAD choosing the steps, 23 runs (116 to 126 atoms): 44 to 298 s each on 16 vCPUs (AMD EPYC, AMD EPYC 9755, Intel Xeon).", "r²SCAN+rVV10 single point in our DFT code, with a search for lower electronic states, 23 runs (116 to 126 atoms): 87 to 529 s each on 16 vCPUs (AMD EPYC, AMD EPYC 9755, Intel Xeon, Intel Xeon 6975P-C).", "search for low forms with the learned potential PET-MAD and D3(BJ), 7 runs (116 to 126 atoms): 1,024 to 2,777 s each on 16 vCPUs (AMD EPYC, Intel Xeon).", "search for low forms with the learned potential PET-MAD and D3(BJ), 3 runs (116 to 120 atoms): 1,536 to 3,007 s each on 32 vCPUs (AMD EPYC).", "rev-vdW-DF2 single point in our DFT code, with a search for lower electronic states, 5 runs (116 to 126 atoms): 55 to 125 s each on 16 vCPUs (AMD EPYC, AMD EPYC 9755).", "RPBE single point in our DFT code, with a search for lower electronic states, 5 runs (116 to 126 atoms): 38 to 208 s each on 16 vCPUs (AMD EPYC, AMD EPYC 9755, Intel Xeon).", "HSE06-D3(BJ) single point in our DFT code, with a search for lower electronic states, 5 runs (116 to 126 atoms): 18 to 25 s each on one H100.", "ωB97M-V single point in our DFT code, with a search for lower electronic states (120 atoms): 54 s on one H200.", "ωB97M-V single point in our DFT code, with a search for lower electronic states, 4 runs (116 to 126 atoms): 52 to 62 s each on one H100.", "search for a molecule's low forms with the learned potential OrbMol-v2, 4 runs (2 to 10 atoms): 13 to 26 s each on 8 vCPUs (AMD EPYC).", "r²SCAN+rVV10 relaxation of a molecule in our DFT code, with the learned potential OrbMol-v2 choosing the steps, 4 runs (2 to 10 atoms): 12 to 25 s each on 16 vCPUs (AMD EPYC, Intel Xeon).", "r²SCAN+rVV10 single point of a molecule in our DFT code, with a search for lower electronic states, 4 runs (2 to 10 atoms): 32 to 81 s each on 8 vCPUs (AMD EPYC, Intel Xeon).", "rev-vdW-DF2 single point of a molecule in our DFT code, with a search for lower electronic states, 4 runs (2 to 10 atoms): 18 to 50 s each on 8 vCPUs (AMD EPYC, Intel Xeon).", "RPBE single point of a molecule in our DFT code, with a search for lower electronic states, 4 runs (2 to 10 atoms): 9 to 29 s each on 8 vCPUs (AMD EPYC, AMD EPYC 9755, Intel Xeon).", "HSE06-D3(BJ) single point of a molecule in our DFT code, with a search for lower electronic states, 3 runs (2 to 4 atoms): 19 to 54 s each on 8 vCPUs (AMD EPYC, Intel Xeon).", "ωB97M-V single point of a molecule in our DFT code, with a search for lower electronic states, 3 runs (2 to 4 atoms): 60 to 191 s each on 8 vCPUs (AMD EPYC, Intel Xeon).", "HSE06-D3(BJ) single point of a molecule in our DFT code, with a search for lower electronic states (10 atoms): 13 s on one H100.", "ωB97M-V single point of a molecule in our DFT code, with a search for lower electronic states (10 atoms): 18 s on one H100.", "r²SCAN+rVV10 single point of the bulk crystal in our DFT code, with a search for lower electronic states (4 atoms): 5 s on 16 vCPUs (AMD EPYC).", "rev-vdW-DF2 single point of the bulk crystal in our DFT code, with a search for lower electronic states (4 atoms): 4 s on 16 vCPUs (AMD EPYC).", "RPBE single point of the bulk crystal in our DFT code, with a search for lower electronic states (4 atoms): 5 s on 16 vCPUs (AMD EPYC).", "HSE06-D3(BJ) single point of the bulk crystal in our DFT code, with a search for lower electronic states (4 atoms): 13 s on one H200.", "ωB97M-V single point of the bulk crystal in our DFT code, with a search for lower electronic states (4 atoms): 16 s on one H200."]}